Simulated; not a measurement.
{"formula": "Sr2MnPt4Sn3", "space_group": "P-4m2", "property": "electric field gradients and quadrupole couplings", "method": {"name": "r²SCAN", "program": "dft", "known_error": "These runs use the DFT code's usual PAW data, as the ground state did."}, "notes": ["The gradients are for atoms at rest. Vzz is the tensor's principal value of largest size. A coupling is the size of eQVzz/h, for the isotope's tabulated quadrupole moment Q (Stone, IAEA, INDC(NDS)-0833, 2021). A site's number counts its element's sites in the structure's order.", "Spin–orbit coupling is left out, which can move the gradients at and beside Pt and Sn. In our tests it moved some heavy elements' by next to nothing, and Bi's in Bi₂Se₃ by over half.", "The gradients are those of the magnetic state, whose order, uneven filling of the orbitals or slight distortion can give a site a gradient or an asymmetry that the structure's symmetry forbids. Where it makes a site's atoms differ, the largest is given. An NQR line leaves out the hyperfine field of that order, which would split it.", "The remaining notes are on the crystal's structure and ground state.", "r²SCAN can give a metal moments that are too large, or that the real one lacks, and can choose the wrong order."], "caution": "Some of these results are doubtful; see the notes after them.", "values": {"sites": {"Sr": {"Vzz_1e21_V_per_m2": 0.68, "asymmetry": 0.72, "isotope": "87Sr", "quadrupole_coupling_size_MHz": 5.03, "highest_NQR_line_MHz": 0.801}, "Mn": {"Vzz_1e21_V_per_m2": 3.71, "asymmetry": 0.0, "isotope": "55Mn", "quadrupole_coupling_size_MHz": 29.6, "highest_NQR_line_MHz": 8.87}, "Pt1": {"Vzz_1e21_V_per_m2": 6.91, "asymmetry": 0.0, "Vzz_axis": "along c"}, "Pt2": {"Vzz_1e21_V_per_m2": 7.05, "asymmetry": 0.0, "Vzz_axis": "along c"}, "Pt3": {"Vzz_1e21_V_per_m2": 18.4, "asymmetry": 0.6, "Vzz_axis": "at right angles to c"}, "Sn1": {"Vzz_1e21_V_per_m2": -1.45, "asymmetry": 0.0}, "Sn2": {"Vzz_1e21_V_per_m2": -3.08, "asymmetry": 0.39}}}, "structure": {"cell": {"a": 4.617, "c": 10.61}, "sites": [["Sr", "2g", 0, 0.5, 0.254], ["Mn", "1a", 0, 0, 0], ["Pt", "1c", 0.5, 0.5, 0.5], ["Pt", "1d", 0, 0, 0.5], ["Pt", "2g", 0, 0.5, 0.8755], ["Sn", "1b", 0.5, 0.5, 0], ["Sn", "2g", 0, 0.5, 0.6268]], "relaxed_in": "r²SCAN", "starting_structure": "a calculated one from the Alexandria database"}, "ground_state": {"method": "r²SCAN", "program": "dft", "energy_above_hull_meV_per_atom": 43, "magnetic_order": "antiferromagnetic"}, "notes_on_the_results": {"notes": ["At Pt1, a coarser mesh of k-points changes the gradient by 11%.", "By Löwdin's projections in the DFT code, Pt1's d orbitals hold 9.13 electrons, and dxy + dx²−y² − (dxz + dyz)/2 − dz² is −0.03, with z along the axis of Vzz; Pt2's d orbitals hold 9.13 electrons, and dxy + dx²−y² − (dxz + dyz)/2 − dz² is −0.02, with z along the axis of Vzz; Pt3's d orbitals hold 9.14 electrons, and dxy + dx²−y² − (dxz + dyz)/2 − dz² is −0.04, with z along the axis of Vzz. These counts move charge from anions to cations, so they compare only between sites with like neighbours, and to about 0.03 electron. A positive imbalance makes Vzz more positive, but uneven p orbitals, which aren't counted, often outweigh it.", "The gradient at Pt1, Pt2 and Pt3 is what is left of large parts that cancel.", "At Sr, Mn, Sn1 and Sn2, a coarser mesh of k-points may change the gradient by up to a quarter, or by 0.04 × 10²¹ V/m² where it is small.", "We haven't compared a gradient at Pt1, Pt2 and Pt3 with measurement, so the known error doesn't cover it."]}, "run_times": {"this_property": ["r²SCAN single point with electric field gradients (20 atoms, 392 k-points, spin-polarised): 4.3 min on 16 vCPUs (Intel Xeon).", "r²SCAN single point with electric field gradients on a coarser k-mesh as a check (20 atoms, 243 k-points, spin-polarised): 2.3 min on 16 vCPUs (Intel Xeon).", "r²SCAN single point (20 atoms, 243 k-points, spin-polarised): 55 s on 16 vCPUs (AMD EPYC).", "Together these used 2.0 vCPU-hours."]}}